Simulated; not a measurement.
{"formula": "Ge3N4", "space_group": "Fd-3m", "property": "point defect", "of": {"defect": "interstitial H"}, "method": {"name": "HSE06 supercell at one k-point, with the atoms held where r²SCAN left them after a search in PBEsol, and corrected for its size", "program": "VASP 6.6.1, with our DFT code for the band gap and the permittivities, and pydefect 0.10.1 for the correction", "known_error": "Hydrogen's levels were 0.09 eV from measured ones on average in eight semiconductors, though in wide gaps it came out deep where a shallow state is also seen."}, "notes": ["Charges from +1 to −1 were calculated, in a supercell of 84 atoms whose images lie 10.1 Å apart. There, at one mean-value k-point, away from Γ, VASP relaxed eleven defect structures with PBEsol, and then, with r²SCAN, the best at each charge that the defect held. A relaxation stops, often at its first step in the second functional, once it is predicted to gain under 4 meV more in the first or 8 meV in the second, and that gain is counted. One that runs out of steps may have up to 50 meV left. The size correction (after Kumagai and Oba) uses a static permittivity of 14.8.", "Only its likeliest places were calculated, so a lower one may have been missed. Only the nearest neighbours are listed, so longer bonds may be left out.", "The remaining notes are on the crystal's structure and ground state.", "The gap in r²SCAN is typically 20 to 30% too narrow, by our tests."], "caution": "Some of these results are doubtful; see the notes after them.", "structure": {"origin_choice": 2, "cell": {"a": 8.215}, "sites": [["Ge", "8a", 0.125, 0.125, 0.125], ["Ge", "16d", 0.5, 0.5, 0.5], ["N", "32e", 0.2581, 0.2581, 0.2581]], "relaxed_in": "r²SCAN", "starting_structure": "a calculated one from the Materials Project"}, "values": {"host_band_gap_eV": 3.44, "stable_charges": [1, -1], "transition_levels": [{"charges": "+1/-1", "above_valence_band_eV": 2.79, "below_conduction_band_eV": 0.65}]}, "ground_state": {"method": "r²SCAN", "program": "our DFT code", "energy_above_hull_meV_per_atom": 108, "magnetic_order": "none"}, "notes_on_the_results": {"notes": ["VASP then ran HSE06 on three of the defect's structures and on the perfect cell, with the atoms held. Those are the states that were stable in r²SCAN or might become so, and the hybrid hasn't tested any other charge. The valence-band top is the perfect cell's highest level, moved by r²SCAN's step from its k-point to the true top, and the gap of 3.4 eV is HSE06's by our DFT code.", "As the Fermi level rises through the gap, the defect's charge goes from +1 to −1. (+1/−1) lies 2.79 eV above the valence-band top and 0.65 eV below the conduction-band bottom. It takes more than one electron at once (negative U), and there the charge 0 lies 0.63 eV higher by a hydrogen-like estimate.", "Counting from the valence-band top, the study from r²SCAN's energies, in the same gap, has (+1/−1) at 2.71 eV.", "At a charge of +1, it has 1 N at 1.04 Å. At a charge of −1, it has 2 Ge at 1.64 Å.", "HSE06 often makes so wide a gap too narrow, by a few tenths of an eV or, in the widest, by over 2 eV, so levels may lie further from one edge or both than is given, and one just inside the true gap may be missed.", "The remaining notes are on the crystal's structure and ground state.", "The crystal lies 108 meV per atom above another structure of this formula, one from the Materials Project in space group P31c."]}, "run_times": {"this_property": ["Our DFT code, r²SCAN single point (14 atoms, 4×4×4 k-mesh): 5 s on 4 vCPUs (AMD EPYC).", "Our DFT code, HSE06 single point with band energies (14 atoms, 4×4×4 k-mesh, bands at 1 k-point): 16 s on 16 vCPUs (AMD EPYC).", "Our DFT code, r²SCAN single point with band energies (14 atoms, 5×5×5 k-mesh, bands at 4 k-points): 6 s on 4 vCPUs (AMD EPYC).", "Our DFT code, r²SCAN DFPT Γ-point phonons, permittivity and Born charges with their ground state (14 atoms, 5×5×5 k-mesh, further k-points of its own for the field's response): 42 s on 4 vCPUs (AMD EPYC 9R45).", "pydefect, finite-size charge corrections, 14 runs: 1 to 3 s each on 4 vCPUs (AMD EPYC), summing to 32 s.", "Its runs, timed or not, include those on the perfect crystal, and the semilocal search for the defect's structures."]}}